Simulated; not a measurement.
{"formula": "Ge2Se3S", "space_group": "Cm", "property": "Seebeck coefficient against doping and temperature", "of": {"carriers": "electrons"}, "method": {"name": "Boltzmann equation at a constant relaxation time, on r²SCAN's bands with spin–orbit coupling and without rVV10", "program": "The DFT code and BoltzTraP2 26.3.1", "known_error": "In our only tests with gaps over 1 eV in r²SCAN, on three oxides and TiCoSb, whose gaps reach 2.2 eV, it fell short of all 14 measured coefficients, typically by a third."}, "notes": ["BoltzTraP2 interpolated the bands from 322 k-points that symmetry leaves distinct, and misses further points near the edges by about 1 meV.", "Each mass is that of one parabolic band with as many electrons and the same conductivity or Seebeck coefficient.", "The values without an axis are for grains of all orientations side by side. In so low a symmetry the axes are the conductivity's principal ones, which are found anew at each doping and temperature.", "While one sign of carrier conducts, the coefficient depends on how the relaxation time changes with energy, and not on its length. The second set of values has scattering in proportion to the density of states, which in doped crystals missed measurements by more, nearly always falling short, and sometimes had the wrong sign.", "Doping only moves the Fermi level in the static crystal's bands, which is crude at 10²¹ per cm³. Phonon drag and polarons are left out, and whether the crystal can be so doped or so heated isn't calculated.", "The remaining notes are on the crystal's structure and ground state.", "The gap in r²SCAN+rVV10 is typically 20 to 30% too narrow, by our tests."], "caution": "Some of these results are doubtful; see the notes after them.", "structure": {"cell": {"a": 10.997, "b": 6.062, "c": 6.196, "beta": 124.58}, "sites": [["Ge", "4b", 0, 0.2476, 0], ["Se", "2a", 0.1346, 0, 0.355], ["Se", "2a", 0.3659, 0, 0.081], ["Se", "2a", 0.6286, 0, 0.9065], ["S", "2a", 0.8751, 0, 0.6771]], "relaxed_in": "r²SCAN+rVV10", "starting_structure": "a calculated one from the Open Quantum Materials Database"}, "values": {"net_doping_per_cm3": [1e+18, 1e+19, 1e+20, 1e+21], "seebeck_coefficient_microvolt_per_K": {"300 K": [-411, -220, -73, null], "600 K": [-503, -307, -132, -55], "900 K": [-560, -363, -180, -80]}, "seebeck_coefficient_with_scattering_by_density_of_states_microvolt_per_K": {"300 K": [-360, -174, -44, null], "600 K": [-449, -255, -86, 19], "900 K": [-500, -303, -120, 11]}, "seebeck_coefficient_by_axis_microvolt_per_K": {"best conducting": {"300 K": [-410, -219, -72, null], "600 K": [-502, -306, -132, -59], "900 K": [-561, -364, -182, -83]}, "second": {"300 K": [-411, -220, -73, null], "600 K": [-503, -307, -132, -66], "900 K": [-561, -365, -183, -94]}, "third": {"300 K": [-412, -221, -73, null], "600 K": [-503, -308, -132, -33], "900 K": [-557, -360, -175, -55]}}, "conductivity_over_relaxation_time_1e18_per_ohm_m_s": {"300 K": [0.052, 0.52, 4.8, null], "600 K": [0.049, 0.49, 4.6, 31], "900 K": [0.046, 0.46, 4.3, 30]}, "conductivity_over_relaxation_time_by_axis_1e18_per_ohm_m_s": {"best conducting": {"300 K": [0.063, 0.63, 5.8, null], "600 K": [0.059, 0.59, 5.6, 40], "900 K": [0.056, 0.55, 5.2, 39]}, "second": {"300 K": [0.047, 0.47, 4.4, null], "600 K": [0.045, 0.45, 4.2, 30], "900 K": [0.042, 0.42, 4.0, 30]}, "third": {"300 K": [0.046, 0.45, 4.3, null], "600 K": [0.044, 0.43, 4.1, 23], "900 K": [0.041, 0.4, 3.8, 22]}}, "undoped_seebeck_coefficient_microvolt_per_K": {"900 K": -488}, "undoped_seebeck_coefficient_with_scattering_by_density_of_states_microvolt_per_K": {"900 K": -780}, "undoped_seebeck_coefficient_by_axis_microvolt_per_K": {"best conducting": {"900 K": -624}, "second": {"900 K": -432}, "third": {"900 K": -385}}, "undoped_conductivity_over_relaxation_time_1e18_per_ohm_m_s": {"900 K": 0.0016}, "undoped_conductivity_over_relaxation_time_by_axis_1e18_per_ohm_m_s": {"best conducting": {"900 K": 0.0018}, "second": {"900 K": 0.0015}, "third": {"900 K": 0.0015}}, "undoped_carriers_of_each_sign_per_cm3": {"900 K": 2.8e+16}, "fermi_level_above_the_conduction_band_bottom_eV": {"300 K": [-0.06, 0.01, 0.14, null], "600 K": [-0.17, -0.05, 0.12, 0.49], "900 K": [-0.31, -0.13, 0.09, 0.47]}, "conductivity_mass_in_electron_masses": {"300 K": [0.54, 0.54, 0.58, null], "600 K": [0.57, 0.58, 0.61, 0.9], "900 K": [0.61, 0.62, 0.65, 0.94]}, "seebeck_mass_in_electron_masses": {"300 K": [0.53, 0.53, 0.54, null], "600 K": [0.54, 0.54, 0.55, 0.92], "900 K": [0.56, 0.56, 0.58, 0.93]}, "highest_power_factor_over_relaxation_time_1e10_W_per_m_K2_s": {"300 K": 3.0, "600 K": 9.3, "900 K": 19}, "doping_at_that_power_factor_per_cm3": {"300 K": 3e+19, "600 K": 1e+21, "900 K": 1e+21}, "seebeck_coefficient_at_that_power_factor_microvolt_per_K": {"300 K": -136, "600 K": -55, "900 K": -80}, "with_a_coefficient_of_at_least_100_microvolt_per_K": {"highest_power_factor_over_relaxation_time_1e10_W_per_m_K2_s": {"600 K": 8.0, "900 K": 16}, "doping_at_that_power_factor_per_cm3": {"600 K": 9e+19, "900 K": 4e+20}, "seebeck_coefficient_at_that_power_factor_microvolt_per_K": {"600 K": -137, "900 K": -101}}, "gap_of_these_bands_eV": 1.39}, "ground_state": {"method": "r²SCAN+rVV10", "program": "dft", "energy_above_hull_meV_per_atom": 43, "magnetic_order": "none"}, "notes_on_the_results": {"notes": ["The bands have a gap of 1.39 eV, against a gap of 1.39 eV without spin–orbit coupling.", "Within 0.3 eV of their bottom, the conduction bands have minima at the zone-boundary point k = (1, 0, 0) (one valley). Here k is in the reciprocal axes of the conventional cell. Valleys with a barrier of under 15 meV between them count as one.", "The undoped values hang on the gap, and the coefficient above all on the assumption that electrons and holes have the same relaxation time. At 900 K they hold only for a perfect crystal, since a real one's defects can outnumber so few carriers. At 300 and 600 K the gap is too wide for the sums to give them.", "A null Seebeck coefficient at one doping is where the Fermi level would lie over 0.5 eV beyond the gap, which wasn't calculated.", "The highest power factor is sought among the dopings of 10¹⁷ to 10²¹ per cm³ that give the coefficient the carriers' own sign, and leave the Fermi level within 0.5 eV of the gap. At 600 and 900 K it is still rising at one of those limits. At 600 and 900 K its coefficient is under 100 μV/K in size, so the carriers' own conduction of heat would leave a poor thermoelectric."]}, "run_times": {"this_property": ["r²SCAN single point, 2 runs (6 atoms): 10 s (60 k-points) and 18 s (6×6×6 k-mesh) on 4 vCPUs (AMD EPYC).", "r²SCAN single point with band energies, 2 runs (6 atoms, 60 k-points): 10 s (bands at 15 k-points) and 23 s (bands at 117 k-points) on 4 vCPUs (AMD EPYC).", "r²SCAN+SOC single point with band energies, 3 runs (6 atoms, 60 k-points): from 18 s (bands at 68 k-points) to 37 s (bands at 219 k-points) on 16 vCPUs (AMD EPYC), summing to 76 s.", "BoltzTraP2, band interpolation and Boltzmann transport (6 atoms, 12 bands, 322 irreducible k-points): 6 s on 4 vCPUs (AMD EPYC).", "BoltzTraP2, band interpolation and search for valleys (6 atoms, 12 bands, 322 irreducible k-points): 3 s on 4 vCPUs (AMD EPYC).", "Together these used 25 vCPU-minutes."]}}